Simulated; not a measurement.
{"title": "Selective deposition: the packing of a layer of SiMe(NMe₂)₃ [tris(dimethylamino)(methyl)silane] on methylated amorphous SiO₂ (a model of SiOCH), with 2.8 Si–CH₃ and 1.4 OH per nm²", "series": [{"series": "Selective deposition: a layer of SiMe(NMe₂)₃ [tris(dimethylamino)(methyl)silane] on each surface", "what_changes": "the surface"}, {"series": "Selective deposition: a layer of each inhibitor on methylated amorphous SiO₂ (a model of SiOCH), with 2.8 Si–CH₃ and 1.4 OH per nm²", "what_changes": "the inhibitor"}], "layer": "a layer of SiC₅H₁₅N₂ from SiMe(NMe₂)₃, held by Si–O bonds, in place of some of the face's H", "equation": "SiMe(NMe₂)₃ + H* → SiC₅H₁₅N₂* + C₂H₇N", "notation": "A star marks what is bound to the surface.", "method": {"slab": "The slab was cut from a glass that the learned potential PET-MAD-S 1.6 quenched from the melt, and that r²SCAN+rVV10 relaxed to zero stress. Its lower part is held, and the cut bonds there are capped with H or OH. That potential chose which silanols to condense, and CH₃ then took the place of four of the six OH that were left. One OH lies in the open, and the other is sheltered, on a Si that also bears a CH₃. r²SCAN+rVV10 relaxed that, and found none of a learned potential's annealed forms lower. For this record DFT relaxed all but the 34 held atoms of the slab's 109 (Si₂₉C₄H₂₀O₅₆), in a periodic cell of 12.05 by 12.04 Å at 91° (1.45 nm²) that is 30 Å high.", "dft": "Plane-wave PAW DFT, with a cutoff of 540 eV (around which the plane waves fade out), the Γ point alone, Gaussian smearing of 0.01 eV and a dipole correction. Each gas is one molecule in a box, at the same cutoff. Structures were converged on r²SCAN+rVV10's own forces, nearly always to 0.04 eV/Å, and to 0.1 unless a doubt says otherwise, by our optimiser, in which a learned potential only chooses the next point. Each energy is then a single point with a search for lower electronic states, magnetic ones included. The values in HSE06-D3(BJ), optB88-vdW, rev-vdW-DF2 and ωB97M-V are such single points on r²SCAN+rVV10's structures, and not those methods' own minima or saddles.", "form": "Its form is the product of a first reaction on the clean face: exchange of its NMe₂ with the face's O–H.", "search": "Molecules were added one at a time, from 189 starts in all, which the potential PET-MAD (PET-MAD-S 1.6, learned from r²SCAN without spin), with D3(BJ) added, relaxed and ranked. In that search each took the lowest site that was left, and the earlier ones kept theirs, though DFT may have preferred other sites at each coverage. The best were also annealed from 450 K with a second learned potential. At each listed coverage DFT took a few steps from the best few of each search, and relaxed the lowest. A lower packing may exist.", "lower_forms": "In r²SCAN+rVV10, a start from the face's shape under a tert-butyl inhibitor found the cell with 2 molecules 0.67 eV lower. DFT relaxed each such form, in which molecules or protons have moved, and perhaps some of the face's own atoms and bonds. The energies below are the lowest forms', but the structures, their other properties and the run times are the first search's."}, "known_errors": ["This method's transition states missed our check against measurements: r²SCAN+rVV10 put 18 of 19, mostly of small molecules on silicon and metals, lower against the gas than experiments do, and was off by 0.38 eV on average (76% of their mean size, or 3.7 decades in a rate at 250 °C), and rev-vdW-DF2 by 0.30 eV (59%). A second check judged r²SCAN+rVV10's mean errors by pass marks that we fixed beforehand. Its measurements are mostly of small molecules, and its desorptions mostly of weakly bound ones, near 200 K. The 55 free-energy barriers to desorption from metals were 22% off, mostly too high, which passes, but is no better than guessing one value for all (rev-vdW-DF2 was 30% off, mostly too low, and misses). Without Au and Ag r²SCAN+rVV10's error is 32%, which would miss. The 31 on bare oxides and graphite were 18% off, which passes (rev-vdW-DF2 was 29% off, and misses). The 20 prefactors of desorption were 1.5 decades off, mostly too high, which only just passes, but is no better than guessing one value for all. The 16 free-energy barriers to a first reaction on metals were 26% off, mostly too low, which misses (rev-vdW-DF2 was 26% off, mostly too low, and misses). The 14 free-energy barriers to a layer's decomposition on metals were 51% off, mostly too high, which misses, and is no better than guessing one value for all (rev-vdW-DF2 was 50% off, and misses). The worst was four times too high, in a perfect layer that left its fragments no free site, and 3 more layers gave no value. The 10 chances that a precursor reacts at a collision were 4.2 decades off, too high in 8, which misses, and is no better than guessing one value for all (rev-vdW-DF2 was 4.0 decades off, too high in 8, and misses). About half of those references are our estimates from the dose that saturates a face, whereas the calculation is for its best site. The 12 chances that H₂ or CH₄ reacts at a collision with a metal were 1.6 decades off, too high in 12, which passes (rev-vdW-DF2 was 1.0 decades off, too high in 10, and passes). The 43 full layers' densities were 27% off, which misses. On metals the outcome was right for 42 of 43 molecules that react on heating, and 18 of 27 that leave whole, which misses. Another 5 of its slowest cases hadn't ended. No rate was checked for a precursor of Mo, Ru or Hf, on a native oxide, or for any precursor on a layer.", "Of 30 random early layers that were searched again, twice as hard and from another seed, 28 (nine on conductors) were compared in r²SCAN+rVV10, as the other two had since been given another form. The full layer's count changed in 10 (36%), by one molecule in seven and by two in three, so its density is rough. At the same coverage the mean energy of adding moved by 0.05 eV on average (4% of its mean size), either way. The first molecule's moved by over 0.1 eV in five, and by 0.69 eV (32%) at most.", "This is one patch of 1.5 nm² of one glass, whose sites differ from each other and from other patches'. It has strained small rings, and hollows about 5 Å deep. Its methyls are all on top, where a real low-k film also has them inside, and often pores.", "Every molecule takes one form, that of the first on the clean face, and counts only if it lies about as close to the face as that. Later reactions, such as further bonds to the face or cross-links, are left out, as are the barriers to adding each molecule. The cell holds a whole number of molecules, so the density comes in steps of 0.69 per nm². A real layer has disorder and gaps that so small a cell can't show.", "Energies are electronic ones, extrapolated to no smearing, with no zero-point, thermal or entropy terms and no spin–orbit coupling. They hold for this slab and coverage, and the slab's size wasn't varied for this case.", "These are calculated steps on ideal slabs, and no forecast of whether or where a film grows, even where the methods agree. A rule that we built on such steps called 22 of 50 published cases of selective deposition rightly (44%), where always saying “no selectivity” gets 25.", "The SiOCH slab may not be in its lowest form. "], "doubts": ["Some of these results are doubtful; see the notes after them."], "coverages": {"about": "An energy of adding is the equation's, for each molecule that was added since the row before, and is negative where that is favourable. Heights are those of each molecule's top atom above the clean face's four highest heavy atoms. The hidden share and the widest opening (a circle's diameter) are of the molecules' van der Waals spheres, seen from straight above. The spacing is the mean distance to the nearest molecule's foot. Charges are Bader's, for each molecule's largest fragment. All but the energies are r²SCAN+rVV10's.", "in_order": [{"molecules": 0, "per_nm2": 0.0, "protons_on_the_face": {"O–H": 2}, "dipole_e_Å": -0.13, "levels_from_the_vacuum_eV": {"highest_filled": -7.73, "lowest_empty": -1.43}}, {"molecules": 1, "per_nm2": 0.7, "is": "the full layer", "energy_of_adding_eV": {"r²SCAN+rVV10": -1.19, "rev-vdW-DF2": -1.09, "optB88-vdW": -1.34, "HSE06-D3(BJ)": -1.29, "ωB97M-V": -1.24}, "bonds_to_the_face": {"Si–O": {"for_each_molecule": 1.0, "mean_Å": 1.64}}, "heights_Å": [3.9], "spacing_Å": 12.0, "hidden_share": 0.31, "widest_opening_Å": 8.7, "charge_e": 0.87, "protons_on_the_face": {"O–H": 1}, "dipole_e_Å": 0.02, "levels_from_the_vacuum_eV": {"highest_filled": -5.0, "lowest_empty": -1.22}}, {"molecules": 2, "per_nm2": 1.4, "is": "one more than the full layer", "bonds_to_the_face": {"Si–O": {"for_each_molecule": 1.0, "mean_Å": 1.66}}, "heights_Å": [4.3, 4.3], "spacing_Å": 6.3, "hidden_share": 0.61, "widest_opening_Å": 4.5, "charge_e": 0.86, "dipole_e_Å": 0.31, "levels_from_the_vacuum_eV": {"highest_filled": -4.87, "lowest_empty": -0.9}}]}, "full_layer": {"criterion": "By our own criterion the layer is full once further molecules would each gain over 0.5 eV less than the first, on average. That is the least limit that we use.", "molecules": 1, "per_nm2": 0.7, "count_by_each_method_among_the_listed_coverages": {"r²SCAN+rVV10": 1, "rev-vdW-DF2": 1, "optB88-vdW": 1, "HSE06-D3(BJ)": 1, "ωB97M-V": 1}}, "values": [{"quantity": "the energy of adding the first molecule", "eV": {"r²SCAN+rVV10": -1.19, "rev-vdW-DF2": -1.09, "optB88-vdW": -1.34, "HSE06-D3(BJ)": -1.29, "ωB97M-V": -1.24}, "agreement": "The slab's 5 methods with dispersion agree on the sign, and span 0.25 eV, or 21% of r²SCAN+rVV10's value."}], "structure": {"about": "The full layer as r²SCAN+rVV10 relaxed it, in Å, without the hydrogens on carbon. The vacuum lies along +z.", "cell_in_the_plane": [[12.05, 0.0], [-0.18, 12.04]], "molecules": ["Si 12.35 0.88 16.99; C 12.36 -0.78 17.82; C 12.72 2.85 18.89; N 11.82 2.18 17.99; C 10.42 2.40 18.31; C 14.12 2.44 15.60; N 13.90 1.22 16.36; C 15.13 0.70 16.94"], "atoms_of_the_face_that_they_are_bonded_to": "O 11.23 0.84 15.80"}, "notes_on_the_results": {"doubts": ["The layer that we call full hides 31% of the face, not counting the face's own groups, and has an opening 8.7 Å wide. One more molecule can be added, and only our criterion on its energy stops the layer there."]}, "run_times": ["search for a layer's packing with the learned potential PET-MAD and D3(BJ), 3 runs (132 to 178 atoms): 1 to 463 s each on 32 vCPUs (AMD EPYC).", "r²SCAN+rVV10 relaxation, with the learned potential PET-MAD choosing the steps, 2 runs (109 atoms): 17 to 183 s each on 16 vCPUs (AMD EPYC, Intel Xeon).", "r²SCAN+rVV10 single point, with a search for lower electronic states, 4 runs (109 to 153 atoms): 50 to 166 s each on 16 vCPUs (AMD EPYC, Intel Xeon).", "anneals by molecular dynamics, and relaxations with a learned potential, and not DFT, 2 runs (131 to 153 atoms): 168 to 181 s each on one shared H100.", "r²SCAN+rVV10 start of a relaxation, with the learned potential PET-MAD choosing the steps, 10 runs (131 to 153 atoms): 35 to 201 s each on 16 vCPUs (AMD EPYC, Intel Xeon).", "r²SCAN+rVV10 relaxation of a molecule in the DFT code, with the learned potential PET-MAD choosing the steps (32 atoms): 31 s on 16 vCPUs (AMD EPYC).", "r²SCAN+rVV10 single point of a molecule in the DFT code, with a search for lower electronic states (32 atoms): 33 s on 16 vCPUs (AMD EPYC).", "r²SCAN+rVV10 relaxation of a molecule in the DFT code, with the learned potential PET-MAD choosing the steps (10 atoms): 41 s on 8 vCPUs (Intel Xeon).", "r²SCAN+rVV10 single point of a molecule in the DFT code, with a search for lower electronic states (10 atoms): 46 s on 8 vCPUs (Intel Xeon).", "rev-vdW-DF2 single point, with a search for lower electronic states, 4 runs (109 to 153 atoms): 33 to 66 s each on 16 vCPUs (AMD EPYC, Intel Xeon).", "optB88-vdW single point, with a search for lower electronic states, 4 runs (109 to 153 atoms): 42 to 219 s each on 16 vCPUs (AMD EPYC, Intel Xeon).", "HSE06-D3(BJ) single point, with a search for lower electronic states (109 atoms): 12 s on one H200.", "ωB97M-V single point, with a search for lower electronic states (109 atoms): 24 s on one H200.", "HSE06-D3(BJ) single point, with a search for lower electronic states, 3 runs (109 to 153 atoms): 236 to 610 s each on 16 vCPUs (AMD EPYC, Intel Xeon).", "ωB97M-V single point, with a search for lower electronic states, 3 runs (109 to 153 atoms): 739 to 1,380 s each on 16 vCPUs (AMD EPYC, Intel Xeon).", "rev-vdW-DF2 single point of a molecule in the DFT code, with a search for lower electronic states (32 atoms): 23 s on 16 vCPUs (AMD EPYC).", "optB88-vdW single point of a molecule in the DFT code, with a search for lower electronic states (32 atoms): 70 s on 16 vCPUs (Intel Xeon).", "HSE06-D3(BJ) single point of a molecule in the DFT code, with a search for lower electronic states (32 atoms): 43 s on 16 vCPUs (AMD EPYC).", "ωB97M-V single point of a molecule in the DFT code, with a search for lower electronic states (32 atoms): 308 s on 16 vCPUs (Intel Xeon).", "rev-vdW-DF2 single point of a molecule in the DFT code, with a search for lower electronic states (10 atoms): 16 s on 8 vCPUs (AMD EPYC).", "optB88-vdW single point of a molecule in the DFT code, with a search for lower electronic states (10 atoms): 17 s on 8 vCPUs (AMD EPYC).", "HSE06-D3(BJ) single point of a molecule in the DFT code, with a search for lower electronic states (10 atoms): 19 s on 8 vCPUs (AMD EPYC).", "ωB97M-V single point of a molecule in the DFT code, with a search for lower electronic states (10 atoms): 51 s on 8 vCPUs (AMD EPYC)."]}